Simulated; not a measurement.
{"formula": "C14H12CuN8S2", "space_group": "C2/c", "property": "effective masses", "method": {"name": "r²SCAN+rVV10 without spin–orbit coupling or phonons, as the bare bands' conductivity masses, averaged over each edge's carriers at 300 K", "program": "The DFT code and BoltzTraP2 26.3.1"}, "notes": ["A carrier's mass is the harmonic mean over directions.", "The distance to the next band is the least at one k-point, among the states within 0.1 eV of the edge.", "The moments are held in their order, which a real crystal may have lost at 300 K. Another order, even of nearly the same energy, can halve or double a heavy mass.", "Values are capped at 50 mₑ. A heavier mass is only rough, and the interpolation's noise can make it far too light.", "Coordinates of k are in the reciprocal axes of the conventional cell.", "The remaining notes are on the crystal's structure and ground state.", "Without a U, the gap in r²SCAN+rVV10 of a compound with moments on an open d shell can be several times too narrow.", "r²SCAN+rVV10 can choose the wrong magnetic order, or give one to a crystal that really has none."], "caution": "Some of these results are doubtful; see the notes after them.", "values": {"electron_mass_mₑ": "over 50", "electron_masses_by_direction_mₑ": {"at 18° from [101]": "over 50", "along b": "over 50", "at 26° from c": "over 50"}, "electron_density_of_states_mass_mₑ": 18, "effective_density_of_conduction_states_at_300_K_per_cm3": 2e+21, "conduction_bottom_at": "zone-boundary point k = (0.5, 0.5, 0)", "distance_to_the_next_conduction_band_of_its_spin_eV": 1.98, "hole_mass_mₑ": 12, "hole_masses_by_direction_mₑ": {"along b": 6.8, "at 5° from c": 11, "at 5° from the normal to the bc plane": "over 50"}, "hole_density_of_states_mass_mₑ": 8.7, "effective_density_of_valence_states_at_300_K_per_cm3": 6.4e+20, "valence_top_at": "zone-boundary point k = (0.5, 0.5, −0.5)", "distance_to_the_next_valence_band_of_its_spin_eV": 0.08}, "structure": {"cell": {"a": 22.7, "b": 9.165, "c": 7.733, "beta": 102.2}, "sites": [["Cu", "4c", 0.25, 0.25, 0], ["C", "8f", 0.0233, 0.1373, 0.4757], ["C", "8f", 0.031, 0.1249, 0.9689], ["C", "8f", 0.0501, 0.285, 0.4581], ["C", "8f", 0.0541, 0.0117, 0.4442], ["C", "8f", 0.1423, 0.436, 0.8372], ["C", "8f", 0.1441, 0.2408, 0.691], ["C", "8f", 0.2142, 0.0603, 0.3616], ["N", "8f", 0.094, 0.4452, 0.7083], ["N", "8f", 0.0961, 0.3197, 0.6165], ["N", "8f", 0.1743, 0.3116, 0.8322], ["N", "8f", 0.2362, 0.0488, 0.9243], ["H", "8f", 0.0166, 0.3716, 0.4459], ["H", "8f", 0.0551, 0.2227, 0.9452], ["H", "8f", 0.0716, 0.2889, 0.3443], ["H", "8f", 0.0959, 0.0211, 0.3977], ["H", "8f", 0.1559, 0.4807, 0.4356], ["H", "8f", 0.1562, 0.137, 0.6434], ["S", "8f", 0.1841, 0.2104, 0.275]], "relaxed_in": "r²SCAN+rVV10", "starting_structure": "a measured one from the Crystallography Open Database"}, "ground_state": {"method": "r²SCAN+rVV10", "program": "dft", "energy_above_hull_meV_per_atom": 243, "magnetic_order": "antiferromagnetic", "kind_of_order_is_decided_in_this_method": false}, "notes_on_the_results": {"notes": ["The conduction band comes within 0.02 eV of its bottom at the zone-boundary point k = (0.5, 0.5, −0.5) too.", "Electrons, whose edge lies at the zone-boundary point k = (0.5, 0.5, 0): 130 mₑ at 18° from [101], 210 along b and 12000 at 26° from c, with a harmonic mean of 240. Their band comes within 0.02 eV of that edge at the zone-boundary point k = (0.5, 0.5, −0.5), where the gap counts as direct. Their density-of-states mass, with all bands and valleys, is 18.5 mₑ. At the edge's own wavevector, the next band of its spin lies 1.99 eV higher. Among the states within 0.1 eV of the edge, that vertical distance falls to about 1.98 eV.", "The valence band comes within 0.02 eV of its top at the zone-boundary point k = (0.5, 0.5, −0.5) too.", "Holes, whose edge lies at the zone-boundary point k = (0.5, 0.5, −0.5): 6.76 mₑ along b, 11.2 at 5° from c and 140 at 5° from the normal to the bc plane, with a harmonic mean of 12.3. Their band comes within 0.02 eV of that edge at the zone-boundary point k = (0.5, 0.5, −0.5), where the gap counts as direct. Their density-of-states mass, with all bands and valleys, is 8.70 mₑ. At the edge's own wavevector, the next band of its spin lies 0.12 eV lower. Among the states within 0.1 eV of the edge, that vertical distance falls to about 0.08 eV.", "The gap of these bands, 1.34 eV, is well under HSE06's, 3.25, but HSE06 can overstate the gaps of such compounds, so either may be the nearer.", "The remaining notes are on the crystal's structure and ground state.", "The magnetic order is undecided, since the lowest states are too close to rank with confidence."], "on_the_method": {"known_error": "We have no test on magnets or on bands as narrow as its electrons' and holes', whose masses depend strongly on the functional, and whose real carriers often hop as small polarons."}}, "run_times": {"this_property": ["r²SCAN+rVV10 single point with band energies, 5 runs (74 atoms, 60 k-points, spin-polarised): from 53 s (bands at 1 k-point) to 3.9 min (bands at 320 k-points) on 16 vCPUs (AMD EPYC), summing to 12 min.", "BoltzTraP2, band interpolation and Boltzmann transport (74 atoms, 14 bands, 258 irreducible k-points): 4 s on 4 vCPUs (AMD EPYC).", "Together these used 3.2 vCPU-hours."]}}